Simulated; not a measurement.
{"formula": "Nb2RhIrSn2", "space_group": "Pm", "property": "Bader charges", "method": {"name": "r²SCAN, with Bader's analysis of the density", "program": "our DFT code", "known_error": "In our tests on over 100 crystals, our DFT code's and VASP's mean charges of an element differed by 0.01 e in the median, and by about 0.3 e at most, in perchlorates, where our DFT code's match a calculation with all the electrons."}, "notes": ["Sites are numbered by element in the order of the structure's list, and are given only where an element's atoms differ by 0.05 e or more.", "A Bader charge is not an oxidation state: in a salt it's usually smaller, and in an alloy it also counts how the atoms share the space.", "Our own script averages the atoms' charges, and gives any maximum of the density on a bond between two like atoms of a non-metal or metalloid to those atoms.", "The values leave out spin–orbit coupling.", "The remaining notes are on the crystal's structure and ground state.", "In an intermetallic compound, boride, carbide or silicide of a transition metal, the gap in r²SCAN can be too wide as well as too narrow."], "values": {"mean_charges_e": {"Nb": 1.35, "Rh": -1.42, "Ir": -1.77, "Sn": 0.24}, "charges_of_unlike_sites_e": {"Nb1": 1.38, "Nb2": 1.38, "Nb3": 1.35, "Nb4": 1.3, "Nb5": 1.35, "Nb6": 1.33, "Nb7": 1.38, "Nb8": 1.35, "Sn1": 0.25, "Sn2": 0.17, "Sn3": 0.31, "Sn4": 0.24, "Sn5": 0.38, "Sn6": 0.24, "Sn7": 0.18, "Sn8": 0.17}, "mean_basin_volumes_Å3": {"Nb": 15.4, "Rh": 21.6, "Ir": 24.5, "Sn": 20.7}}, "structure": {"cell": {"a": 7.575, "b": 4.373, "c": 14.502, "beta": 100.02}, "sites": [["Nb", "1a", 0, 0, 0], ["Nb", "1a", 0.2492, 0, 0.7493], ["Nb", "1a", 0.4988, 0, 0.4987], ["Nb", "1a", 0.7495, 0, 0.2492], ["Nb", "1b", 0.0013, 0.5, 0.4998], ["Nb", "1b", 0.2508, 0.5, 0.2499], ["Nb", "1b", 0.5007, 0.5, 1], ["Nb", "1b", 0.7512, 0.5, 0.7497], ["Rh", "1a", 0.0626, 0, 0.1874], ["Rh", "1a", 0.5628, 0, 0.6868], ["Rh", "1a", 0.8125, 0, 0.4366], ["Rh", "1b", 0.563, 0.5, 0.1875], ["Ir", "1a", 0.3129, 0, 0.9373], ["Ir", "1b", 0.0624, 0.5, 0.6868], ["Ir", "1b", 0.3125, 0.5, 0.4366], ["Ir", "1b", 0.8128, 0.5, 0.9374], ["Sn", "1a", 0.1216, 0, 0.3734], ["Sn", "1a", 0.3755, 0, 0.1262], ["Sn", "1a", 0.6245, 0, 0.8731], ["Sn", "1a", 0.8715, 0, 0.623], ["Sn", "1b", 0.1256, 0.5, 0.8748], ["Sn", "1b", 0.3786, 0.5, 0.6254], ["Sn", "1b", 0.6281, 0.5, 0.3743], ["Sn", "1b", 0.8759, 0.5, 0.1263]], "relaxed_in": "r²SCAN", "starting_structure": "a calculated one from the Open Quantum Materials Database"}, "ground_state": {"method": "r²SCAN", "program": "our DFT code", "energy_above_hull_meV_per_atom": 0, "magnetic_order": "none"}, "run_times": {"this_property": ["Our DFT code, r²SCAN single point with Bader charges (24 atoms, 80 k-points): 54 s on 16 vCPUs (AMD EPYC)."]}}